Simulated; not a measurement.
{"formula": "Rb2Pd3Se4", "space_group": "Fddd", "property": "relaxed structure and formation energy", "method": {"name": "r²SCAN+rVV10", "program": "dft", "known_error": "On compounds with a large volume per atom in our tests, it missed measured formation enthalpies by 0.06 eV per atom and volumes by 1.7% on average. Its competing phases and elements may have used any of our builds. Put on one zero, their energies agreed within 0.13 meV per atom in nine of ten, but about one magnetic run in fifty ended in another state."}, "notes": ["A learned potential took the relaxation's first steps, and DFT finished it. No distortion of lower symmetry was looked for, except any that an order of spins or orbitals brings, so the crystal may be unstable against one.", "The hull is built from a list of measured and predicted phases of these elements, in the same method. Most of those were relaxed by a learned potential and then loosely by DFT, which in a few left the potential's cell as it was.", "In our tests the cohesive energies of 22 transition metals missed by 0.4 eV per atom on average, and a compound carries its elements' errors in proportion.", "A label such as Pd1 counts that element's sites, in the structure's order.", "The formation energy is relative to bcc Rb, fcc Pd (ferromagnetic in r²SCAN+rVV10, unlike the real metal; the moments lower that metal by about 10 meV per Pd atom) and trigonal Se."], "caution": "Some of these results are doubtful; see the notes after them.", "values": {"formation_energy_eV_per_atom": -0.813, "energy_above_hull_meV_per_atom": 0, "cohesive_energy_eV_per_atom": 3.68, "band_gap_eV": 1.04, "gap_is_direct": false, "least_direct_gap_eV": 1.16, "density_g_per_cm3": 5.67, "volume_Å3_per_atom": 26.22, "magnetic_order": "none", "dimensions_of_bonding": 3, "is_polar": false, "nearest_neighbours_Å": {"Pd–Se": 2.46, "Rb–Se": 3.56}, "neighbours": {"Rb": "8 Se at 3.56 to 3.71 Å", "Pd1": "4 Se at 2.47 Å [PdSe₄ square, angles 84 to 96°]", "Pd2": "4 Se (2 at 2.46 and 2 at 2.47 Å) [PdSe₄ square, angles 84 to 97°]", "Se": "3 Pd (1 at 2.46 and 2 at 2.47 Å) and 4 Rb at 3.56 to 3.71 Å"}, "shortest_distances_of_other_pairs_Å": {"Pd–Pd": 3.18, "Rb–Pd": 3.76}, "lowest_mixture_of_other_formulas": [{"formula": "Rb2PdSe2", "space_group": "Immm", "share_of_atoms": 0.459, "formation_energy_eV_per_atom": -1.047, "structure_is_from": "the Materials Project"}, {"formula": "Pd17Se15", "space_group": "Pm-3m", "share_of_atoms": 0.309, "formation_energy_eV_per_atom": -0.371, "structure_is_from": "the Materials Project"}, {"formula": "RbPd2Se3", "space_group": "R-3m", "share_of_atoms": 0.232, "formation_energy_eV_per_atom": -0.69, "structure_is_by_analogy": true}], "energy_above_that_mixture_meV_per_atom": -58}, "structure": {"origin_choice": 2, "cell": {"a": 6.36, "b": 11.051, "c": 26.861}, "sites": [["Rb", "16g", 0.125, 0.125, 0.5502], ["Pd", "8a", 0.125, 0.125, 0.125], ["Pd", "16g", 0.125, 0.125, 0.3746], ["Se", "32h", 0.1217, 0.2914, 0.0637]], "relaxed_in": "r²SCAN+rVV10", "before_relaxation": {"source": "a calculated one from the Materials Project", "space_group": "Fddd", "origin_choice": 2, "cell": {"a": 6.408, "b": 11.159, "c": 27.588}, "sites": [["Rb", "16g", 0.125, 0.125, 0.5499], ["Pd", "8a", 0.125, 0.125, 0.125], ["Pd", "16g", 0.125, 0.125, 0.3745], ["Se", "32h", 0.1212, 0.2914, 0.0657]]}}, "measured": ["The measured Debye temperature is about 143 K, from the low-temperature heat capacity (Li et al., arXiv:2203.00493, 2022)."], "notes_on_the_results": {"notes": ["Through its 4 Se, each Pd shares edges with 4 Pd. That count leaves out Rb.", "Another structure of this formula, one built by analogy with a form of Cs₂Pd₃Se₄, in space group Fmmm, lies 1 meV per atom above the crystal, which counts as a tie, and has nearly the same volume.", "The relaxed crystal is itself among the listed phases, one from the Materials Project, and the Materials Project or the COD lists a sample in its space group.", "No moments survive from a start with parallel spins.", "The band gap is indirect, from a point near k = (0.67, 0, 0) to a point near k = (0.25, 0.62, 0). The least direct gap lies at a point near k = (0.27, 0.73, 0). Here k is in the reciprocal axes of the conventional cell.", "At its size, the gap in r²SCAN+rVV10 is typically 20 to 40% too narrow, by our tests, and can be under half the real one."]}, "run_times": {"relaxation_and_ground_state": ["r²SCAN+rVV10 single point (18 atoms, 20 k-points, spin-polarised): 29 s on 4 vCPUs (AMD EPYC).", "r²SCAN+rVV10 single point (18 atoms, 96 k-points): 16 s on 16 vCPUs (AMD EPYC).", "r²SCAN+rVV10 relaxation (18 atoms, 20 k-points, 5 steps): 15 s on 16 vCPUs (AMD EPYC).", "r²SCAN+rVV10 single point with band energies, 3 runs (18 atoms, 20 k-points): from 14 s (bands at 43 k-points) to 20 s (bands at 34 k-points) on 16 vCPUs (AMD EPYC), summing to 52 s.", "Together these used 24 vCPU-minutes."]}}